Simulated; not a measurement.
{"formula": "SrSnB2S6", "space_group": "R-3", "property": "band gap", "method": {"name": "HSE06, without phonons or spin–orbit coupling, but for the values that name the coupling", "program": "dft", "known_error": "In our tests on 150 semiconductors to which it gave 1 to 4 eV, HSE06 missed the measured gap by 0.3 eV on average, and was up to about 1 eV too narrow in ionic ones."}, "notes": ["HSE06's band edges were sought on its k-mesh, at points where the ground state's bands lie at or near their edges, and where its own levels pointed to a narrower gap. So a place that symmetry doesn't fix is usually taken from those bands, and is only rough.", "The change that spin–orbit coupling makes to the gap is from HSE06 made self-consistent with it.", "Coordinates of k are in the reciprocal axes of the conventional cell."], "values": {"band_gap_eV": 2.03, "gap_type": "indirect", "valence_top_at": "Γ", "conduction_bottom_at": "zone-boundary point k = (0, 0, 1.5)", "least_direct_gap_eV": 2.18, "least_direct_gap_at": "near k = (0.02, 0, 0.58)", "band_gap_with_spin_orbit_eV": 2.01, "least_direct_gap_with_spin_orbit_eV": 2.17}, "structure": {"cell": {"a": 6.119, "c": 20.93}, "sites": [["Sr", "3a", 0, 0, 0], ["Sn", "3b", 0, 0, 0.5], ["B", "6c", 0, 0, 0.2339], ["S", "18f", 0.019, 0.3045, 0.2393]], "relaxed_in": "r²SCAN", "starting_structure": "a calculated one from the Open Quantum Materials Database"}, "ground_state": {"method": "r²SCAN", "program": "dft", "energy_above_hull_meV_per_atom": 85, "band_gap_eV": 1.47, "band_gap_with_spin_orbit_eV": 1.45, "magnetic_order": "none"}, "run_times": {"this_property": ["HSE06 single point with band energies, 2 runs (10 atoms): 13 s (25 k-points, bands at 2 k-points) and 23 s (81 k-points, bands at 5 k-points) on 16 vCPUs (AMD EPYC).", "HSE06+SOC single point with band energies (10 atoms, 25 k-points, bands at 2 k-points): 47 s on 16 vCPUs (AMD EPYC).", "Together these used 22 vCPU-minutes."]}}